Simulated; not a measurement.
{"formula": "Fe3Pt5", "space_group": "Ibam", "property": "Bader charges", "method": {"name": "r²SCAN, with Bader's analysis of the density", "program": "our DFT code", "known_error": "In our tests on over 100 crystals, our DFT code's and VASP's mean charges of an element differed by 0.01 e in the median, and by about 0.3 e at most, in perchlorates, where our DFT code's match a calculation with all the electrons."}, "notes": ["Sites are numbered by element in the order of the structure's list, and are given only where an element's atoms differ by 0.05 e or more.", "A Bader charge is not an oxidation state: in a salt it's usually smaller, and in an alloy it also counts how the atoms share the space.", "Our own script averages the atoms' charges, and gives any maximum of the density on a bond between two like atoms of a non-metal or metalloid to those atoms.", "Electrons between the atoms, as in an electride, count as an atom's unless the density has a maximum there.", "The values leave out spin–orbit coupling.", "The remaining notes are on the crystal's structure and ground state.", "r²SCAN puts the magnetic metals Cr, Fe and Co too low in energy beside many of their compounds, so one that has been made can seem unstable, most of all where that element is among its competing phases.", "r²SCAN can give a metal moments that are too large, or that the real one lacks, and can choose the wrong order."], "caution": "The crystal's structure or ground state is in some doubt; see the notes after the results.", "structure": {"cell": {"a": 5.435, "b": 10.846, "c": 7.816}, "sites": [["Fe", "4a", 0, 0, 0.25], ["Fe", "8j", 0.2296, 0.3645, 0], ["Pt", "4b", 0.5, 0, 0.25], ["Pt", "8g", 0, 0.2449, 0.25], ["Pt", "8j", 0.2263, 0.1112, 0]], "relaxed_in": "r²SCAN", "starting_structure": "a calculated one, made by putting other elements into a structure from the Materials Project or the Crystallography Open Database and relaxing it with the learned potential PET-OMat"}, "values": {"mean_charges_e": {"Fe": 0.91, "Pt": -0.55}, "charges_of_unlike_sites_e": {"Pt1": -0.56, "Pt2": -0.51, "Pt3": -0.58}, "mean_basin_volumes_Å3": {"Fe": 9.8, "Pt": 17.2}}, "ground_state": {"method": "r²SCAN", "program": "our DFT code", "energy_above_hull_meV_per_atom": 14, "magnetic_order": "ferromagnetic"}, "notes_on_the_results": {"notes": ["The remaining notes are on the crystal's structure and ground state.", "Another structure of this formula, one from Alexandria in space group Cmmm, lies 13 meV per atom below the crystal."]}, "run_times": {"this_property": ["Our DFT code, r²SCAN single point with Bader charges (16 atoms, 540 k-points, spin-polarised): 2.2 min on 16 vCPUs (AMD EPYC)."]}}